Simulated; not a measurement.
{"material": "amorphous Hf₀.₉Si₀.₁O₂ on GaN", "family": "amorphous insulators on GaN and silicon carbide", "design": {"channel": "GaN", "host": "Hf", "guest": "Si", "share": 0.1, "nitrogen": 0}, "what": "one periodic stack of amorphous Hf₀.₉Si₀.₁O₂ and GaN(0001), with two interfaces", "formula": "Ga120Hf32H18N120O81Si4", "method": "Quenched from the melt with the learned potential PET-MAD, and partly relaxed in r²SCAN with the channel's inner planes held. The barriers use this stack's line-up, HSE06 edges for the channel, and dielectric-dependent PBE0 edges for the vibrating glass. The channel is two mirrored halves, whose backs are capped with hydrogen and face each other across a gap.", "check_against_measurements": {"summary": "Barriers for holes were compared with 18 photoemission values from three groups, mostly of simple oxides on GaN. A change of insulator within one group's values was 0.63 eV off, against 1.03 eV for predicting no change, but among the metal oxides alone it was hardly better than predicting no change. Barriers for electrons failed the same check (1.6 eV off, no better than no change), and oxynitrides, the interface's own dipole and the other properties are unchecked.", "properties": {"barrier for holes": {"bar": "missed, with an error in a change of 0.63 eV, where 0.5 was allowed and predicting no change gives 1.03", "least_change_taken_as_resolved": "0.65 eV"}}, "failed": {"barrier for electrons": "an error in a change of 1.63 eV, against a bar of 0.50 and 1.60 for predicting no change"}}, "known_limit": "Against 12 measured cases on GaN and SiC, ten of this method's conduction edges were within about 0.8 eV, as often high as low. MgO's was about 3 eV too low, and that of an oxide of Al and Ti 1.5 eV too high. So a change in the barrier for electrons between insulators was no better than predicting none.", "caveats": ["By our own rule, a cell is partly crystallised if its cations' strongest Bragg peak is over half a perfect crystal's. Glassy ones have 0.15 to 0.4 of it, and some lie between.", "The hybrid's gaps of these glasses can miss those of real films by about 2 eV either way. Silica's is 9.9 eV against a measured 8.9 (Afanas'ev and Stesmans, 2000), and MgO's barriers on GaN are 2.3 eV for holes and 0.1 for electrons, against a measured 1.2 and 2.8 (Supardan and colleagues, 2019)."], "against_photoemission": "This very pair wasn't compared. In the check's HfO₂ on GaN, the barrier for holes is 0.31 eV above the median of 2 series of measurements (whose values span 1.3 eV). This design may miss by another amount.", "quench_ps": 13.8, "partly_crystallised": false, "strongest_bragg_peak_of_the_cations": 0.246, "barriers_ev": {"electrons": 2.338, "holes": 0.984}, "r2scan_gap_at_one_k_point_ev": 1.966, "largest_force_left_ev_angstrom": 0.467, "structure_from_learned_potential": {"lattice_angstrom": [[9.567, 5.524, 0.0], [-9.567, 5.524, 0.0], [0.0, 0.0, 44.617]], "sites_fractional": [["Ga", 0.9952, 0.4967, 0.6298], ["Ga", 0.1608, 0.8289, 0.627], ["Ga", 0.9954, 0.9986, 0.6289], ["Ga", 0.1706, 0.3325, 0.631], ["Ga", 0.3291, 0.6661, 0.6305], ["Ga", 0.3319, 0.1672, 0.6246], ["Ga", 0.4993, 0.5003, 0.6253], ["Ga", 0.663, 0.8353, 0.628], ["Ga", 0.4992, 0.0029, 0.6233], ["Ga", 0.6663, 0.3326, 0.631], ["Ga", 0.8283, 0.6666, 0.6292], ["Ga", 0.8287, 0.1662, 0.6312], ["N", 0.1615, 0.6626, 0.6146], ["N", 0.3262, 0.9969, 0.6131], ["N", 0.1623, 0.1648, 0.6142], ["N", 0.331, 0.5012, 0.6148], ["N", 0.4942, 0.8303, 0.614], ["N", 0.5022, 0.3326, 0.6132], ["N", 0.6646, 0.6694, 0.6138], ["N", 0.8302, 0.0029, 0.6145], ["N", 0.6692, 0.172, 0.6135], ["N", 0.8313, 0.5007, 0.6154], ["N", 0.9956, 0.8307, 0.6145], ["N", 0.0008, 0.331, 0.6173], ["Ga", 0.166, 0.6656, 0.5708], ["Ga", 0.3317, 0.9992, 0.5694], ["Ga", 0.1651, 0.1666, 0.5704], ["Ga", 0.3321, 0.5001, 0.5708], ["Ga", 0.499, 0.8315, 0.5703], ["Ga", 0.5017, 0.3333, 0.5699], ["Ga", 0.6671, 0.6676, 0.5702], ["Ga", 0.833, 0.0011, 0.5709], ["Ga", 0.6689, 0.1691, 0.5702], ["Ga", 0.8331, 0.5, 0.5713], ["Ga", 0.9991, 0.8329, 0.5706], ["Ga", 0.0001, 0.3326, 0.5719], ["N", 0.0, 0.5, 0.5563], ["N", 0.1667, 0.8333, 0.5563], ["N", 0.0, 0.0, 0.5563], ["N", 0.1667, 0.3333, 0.5563], ["N", 0.3333, 0.6667, 0.5563], ["N", 0.3333, 0.1667, 0.5563], ["N", 0.5, 0.5, 0.5563], ["N", 0.6667, 0.8333, 0.5563], ["N", 0.5, 0.0, 0.5563], ["N", 0.6667, 0.3333, 0.5563], ["N", 0.8333, 0.6667, 0.5563], ["N", 0.8333, 0.1667, 0.5563], ["Ga", 0.0, 0.5, 0.5124], ["Ga", 0.1667, 0.8333, 0.5124], ["Ga", 0.0, 0.0, 0.5124], ["Ga", 0.1667, 0.3333, 0.5124], ["Ga", 0.3333, 0.6667, 0.5124], ["Ga", 0.3333, 0.1667, 0.5124], ["Ga", 0.5, 0.5, 0.5124], ["Ga", 0.6667, 0.8333, 0.5124], ["Ga", 0.5, 0.0, 0.5124], ["Ga", 0.6667, 0.3333, 0.5124], ["Ga", 0.8333, 0.6667, 0.5124], ["Ga", 0.8333, 0.1667, 0.5124], ["N", 0.1667, 0.6667, 0.4981], ["N", 0.3333, 1.0, 0.4981], ["N", 0.1667, 0.1667, 0.4981], ["N", 0.3333, 0.5, 0.4981], ["N", 0.5, 0.8333, 0.4981], ["N", 0.5, 0.3333, 0.4981], ["N", 0.6667, 0.6667, 0.4981], ["N", 0.8333, 1.0, 0.4981], ["N", 0.6667, 0.1667, 0.4981], ["N", 0.8333, 0.5, 0.4981], ["N", 0.0, 0.8333, 0.4981], ["N", 1.0, 0.3333, 0.4981], ["Ga", 0.1667, 0.6667, 0.4542], ["Ga", 0.3333, 1.0, 0.4542], ["Ga", 0.1667, 0.1667, 0.4542], ["Ga", 0.3333, 0.5, 0.4542], ["Ga", 0.5, 0.8333, 0.4542], ["Ga", 0.5, 0.3333, 0.4542], ["Ga", 0.6667, 0.6667, 0.4542], ["Ga", 0.8333, 1.0, 0.4542], ["Ga", 0.6667, 0.1667, 0.4542], ["Ga", 0.8333, 0.5, 0.4542], ["Ga", 0.0, 0.8333, 0.4542], ["Ga", 1.0, 0.3333, 0.4542], ["N", 0.0, 0.5, 0.4399], ["N", 0.1667, 0.8333, 0.4399], ["N", 0.0, 0.0, 0.4399], ["N", 0.1667, 0.3333, 0.4399], ["N", 0.3333, 0.6667, 0.4399], ["N", 0.3333, 0.1667, 0.4399], ["N", 0.5, 0.5, 0.4399], ["N", 0.6667, 0.8333, 0.4399], ["N", 0.5, 0.0, 0.4399], ["N", 0.6667, 0.3333, 0.4399], ["N", 0.8333, 0.6667, 0.4399], ["N", 0.8333, 0.1667, 0.4399], ["Ga", 0.0, 0.5, 0.396], ["Ga", 0.1667, 0.8333, 0.396], ["Ga", 0.0, 0.0, 0.396], ["Ga", 0.1667, 0.3333, 0.396], ["Ga", 0.3333, 0.6667, 0.396], ["Ga", 0.3333, 0.1667, 0.396], ["Ga", 0.5, 0.5, 0.396], ["Ga", 0.6667, 0.8333, 0.396], ["Ga", 0.5, 0.0, 0.396], ["Ga", 0.6667, 0.3333, 0.396], ["Ga", 0.8333, 0.6667, 0.396], ["Ga", 0.8333, 0.1667, 0.396], ["N", 0.1667, 0.6667, 0.3817], ["N", 0.3333, 1.0, 0.3817], ["N", 0.1667, 0.1667, 0.3817], ["N", 0.3333, 0.5, 0.3817], ["N", 0.5, 0.8333, 0.3817], ["N", 0.5, 0.3333, 0.3817], ["N", 0.6667, 0.6667, 0.3817], ["N", 0.8333, 1.0, 0.3817], ["N", 0.6667, 0.1667, 0.3817], ["N", 0.8333, 0.5, 0.3817], ["N", 0.0, 0.8333, 0.3817], ["N", 1.0, 0.3333, 0.3817], ["H", 0.3333, 1.0, 0.3588], ["H", 0.1667, 0.1667, 0.3588], ["H", 0.3333, 0.5, 0.3588], ["H", 0.5, 0.8333, 0.3588], ["H", 0.6667, 0.6667, 0.3588], ["H", 0.6667, 0.1667, 0.3588], ["H", 0.8333, 0.5, 0.3588], ["H", 0.0, 0.8333, 0.3588], ["H", 1.0, 0.3333, 0.3588], ["Ga", 0.0008, 0.4999, 0.0023], ["Ga", 0.1694, 0.8388, 0.9967], ["Ga", 0.001, 0.9986, 0.0004], ["Ga", 0.1678, 0.3332, 0.0015], ["Ga", 0.3322, 0.6671, 0.0047], ["Ga", 0.3416, 0.166, 0.9998], ["Ga", 0.4986, 0.4986, 0.0004], ["Ga", 0.6684, 0.8325, 0.9997], ["Ga", 0.4973, 0.9986, 0.9976], ["Ga", 0.6682, 0.336, 0.999], ["Ga", 0.832, 0.6643, 0.0031], ["Ga", 0.8335, 0.1669, 0.9987], ["N", 0.1649, 0.6711, 0.0148], ["N", 0.3354, 0.9984, 0.0146], ["N", 0.1708, 0.1655, 0.0131], ["N", 0.3328, 0.4985, 0.0156], ["N", 0.5043, 0.8362, 0.0141], ["N", 0.5031, 0.3347, 0.015], ["N", 0.6648, 0.6665, 0.0147], ["N", 0.8333, 0.9998, 0.0139], ["N", 0.6654, 0.166, 0.012], ["N", 0.8335, 0.4983, 0.0154], ["N", 0.0011, 0.8332, 0.0142], ["N", 0.9992, 0.3314, 0.015], ["Ga", 0.1658, 0.6683, 0.0584], ["Ga", 0.3336, 0.9993, 0.0578], ["Ga", 0.1679, 0.1663, 0.0578], ["Ga", 0.3336, 0.4992, 0.059], ["Ga", 0.5018, 0.8353, 0.0582], ["Ga", 0.5006, 0.3333, 0.0582], ["Ga", 0.6658, 0.6667, 0.0584], ["Ga", 0.8332, 0.0001, 0.0579], ["Ga", 0.6661, 0.1664, 0.057], ["Ga", 0.8327, 0.499, 0.0588], ["Ga", 0.0015, 0.8338, 0.058], ["Ga", 0.9995, 0.3326, 0.0585], ["N", 0.0, 0.5, 0.0726], ["N", 0.1667, 0.8333, 0.0726], ["N", 0.0, 0.0, 0.0726], ["N", 0.1667, 0.3333, 0.0726], ["N", 0.3333, 0.6667, 0.0726], ["N", 0.3333, 0.1667, 0.0726], ["N", 0.5, 0.5, 0.0726], ["N", 0.6667, 0.8333, 0.0726], ["N", 0.5, 0.0, 0.0726], ["N", 0.6667, 0.3333, 0.0726], ["N", 0.8333, 0.6667, 0.0726], ["N", 0.8333, 0.1667, 0.0726], ["Ga", 0.0, 0.5, 0.1164], ["Ga", 0.1667, 0.8333, 0.1164], ["Ga", 0.0, 0.0, 0.1164], ["Ga", 0.1667, 0.3333, 0.1164], ["Ga", 0.3333, 0.6667, 0.1164], ["Ga", 0.3333, 0.1667, 0.1164], ["Ga", 0.5, 0.5, 0.1164], ["Ga", 0.6667, 0.8333, 0.1164], ["Ga", 0.5, 0.0, 0.1164], ["Ga", 0.6667, 0.3333, 0.1164], ["Ga", 0.8333, 0.6667, 0.1164], ["Ga", 0.8333, 0.1667, 0.1164], ["N", 0.1667, 0.6667, 0.1308], ["N", 0.3333, 1.0, 0.1308], ["N", 0.1667, 0.1667, 0.1308], ["N", 0.3333, 0.5, 0.1308], ["N", 0.5, 0.8333, 0.1308], ["N", 0.5, 0.3333, 0.1308], ["N", 0.6667, 0.6667, 0.1308], ["N", 0.8333, 1.0, 0.1308], ["N", 0.6667, 0.1667, 0.1308], ["N", 0.8333, 0.5, 0.1308], ["N", 0.0, 0.8333, 0.1308], ["N", 1.0, 0.3333, 0.1308], ["Ga", 0.1667, 0.6667, 0.1746], ["Ga", 0.3333, 1.0, 0.1746], ["Ga", 0.1667, 0.1667, 0.1746], ["Ga", 0.3333, 0.5, 0.1746], ["Ga", 0.5, 0.8333, 0.1746], ["Ga", 0.5, 0.3333, 0.1746], ["Ga", 0.6667, 0.6667, 0.1746], ["Ga", 0.8333, 1.0, 0.1746], ["Ga", 0.6667, 0.1667, 0.1746], ["Ga", 0.8333, 0.5, 0.1746], ["Ga", 0.0, 0.8333, 0.1746], ["Ga", 1.0, 0.3333, 0.1746], ["N", 0.0, 0.5, 0.189], ["N", 0.1667, 0.8333, 0.189], ["N", 0.0, 0.0, 0.189], ["N", 0.1667, 0.3333, 0.189], ["N", 0.3333, 0.6667, 0.189], ["N", 0.3333, 0.1667, 0.189], ["N", 0.5, 0.5, 0.189], ["N", 0.6667, 0.8333, 0.189], ["N", 0.5, 0.0, 0.189], ["N", 0.6667, 0.3333, 0.189], ["N", 0.8333, 0.6667, 0.189], ["N", 0.8333, 0.1667, 0.189], ["Ga", 0.0, 0.5, 0.2328], ["Ga", 0.1667, 0.8333, 0.2328], ["Ga", 0.0, 0.0, 0.2328], ["Ga", 0.1667, 0.3333, 0.2328], ["Ga", 0.3333, 0.6667, 0.2328], ["Ga", 0.3333, 0.1667, 0.2328], ["Ga", 0.5, 0.5, 0.2328], ["Ga", 0.6667, 0.8333, 0.2328], ["Ga", 0.5, 0.0, 0.2328], ["Ga", 0.6667, 0.3333, 0.2328], ["Ga", 0.8333, 0.6667, 0.2328], ["Ga", 0.8333, 0.1667, 0.2328], ["N", 0.1667, 0.6667, 0.2472], ["N", 0.3333, 1.0, 0.2472], ["N", 0.1667, 0.1667, 0.2472], ["N", 0.3333, 0.5, 0.2472], ["N", 0.5, 0.8333, 0.2472], ["N", 0.5, 0.3333, 0.2472], ["N", 0.6667, 0.6667, 0.2472], ["N", 0.8333, 1.0, 0.2472], ["N", 0.6667, 0.1667, 0.2472], ["N", 0.8333, 0.5, 0.2472], ["N", 0.0, 0.8333, 0.2472], ["N", 1.0, 0.3333, 0.2472], ["H", 0.3333, 1.0, 0.27], ["H", 0.1667, 0.1667, 0.27], ["H", 0.3333, 0.5, 0.27], ["H", 0.5, 0.8333, 0.27], ["H", 0.6667, 0.6667, 0.27], ["H", 0.6667, 0.1667, 0.27], ["H", 0.8333, 0.5, 0.27], ["H", 0.0, 0.8333, 0.27], ["H", 1.0, 0.3333, 0.27], ["O", 0.3512, 0.6289, 0.911], ["O", 0.4287, 0.4372, 0.8974], ["O", 0.6878, 0.3567, 0.6726], ["Hf", 0.948, 0.5564, 0.7574], ["Hf", 0.6553, 0.1725, 0.8699], ["Hf", 0.8584, 0.5255, 0.934], ["O", 0.7158, 0.5881, 0.8324], ["O", 0.2956, 0.3757, 0.8021], ["Hf", 0.1471, 0.6505, 0.6943], ["O", 0.991, 0.4955, 0.6722], ["O", 0.6759, 0.6623, 0.7231], ["O", 0.5531, 0.9547, 0.7778], ["Hf", 0.9157, 0.6543, 0.8225], ["Hf", 0.6692, 0.923, 0.8078], ["O", 0.236, 0.5411, 0.8534], ["O", 0.4583, 0.816, 0.8319], ["O", 0.7894, 0.6648, 0.6705], ["Hf", 0.8218, 0.2807, 0.8012], ["O", 0.9155, 0.003, 0.9044], ["O", 0.1788, 0.2151, 0.864], ["O", 0.9264, 0.7144, 0.913], ["O", 0.3238, 0.1992, 0.9099], ["O", 0.6596, 0.8517, 0.6694], ["O", 0.6464, 0.162, 0.7201], ["Hf", 0.6111, 0.5268, 0.8704], ["O", 0.247, 0.4023, 0.7362], ["O", 0.1859, 0.8849, 0.9572], ["Hf", 0.9941, 0.1708, 0.9348], ["Hf", 0.6225, 0.9941, 0.6935], ["Hf", 0.8205, 0.8438, 0.6955], ["O", 0.4371, 0.346, 0.7138], ["O", 0.0855, 0.739, 0.7313], ["O", 0.8466, 0.3465, 0.7544], ["O", 0.1552, 0.9605, 0.8936], ["O", 0.0033, 0.5036, 0.9605], ["O", 0.5722, 0.8727, 0.892], ["Hf", 0.506, 0.3506, 0.9342], ["Hf", 0.4951, 0.0693, 0.7555], ["Hf", 0.0165, 0.423, 0.8707], ["O", 0.3011, 0.6629, 0.6713], ["O", 0.0908, 0.804, 0.7968], ["O", 0.9799, 0.9955, 0.9585], ["Hf", 0.8416, 0.8207, 0.9339], ["O", 0.6816, 0.3145, 0.8392], ["Hf", 0.017, 0.9957, 0.8657], ["O", 0.0625, 0.3578, 0.7786], ["O", 0.2618, 0.6564, 0.7925], ["O", 0.3868, 0.173, 0.7753], ["O", 0.978, 0.3001, 0.8348], ["O", 0.8162, 0.4983, 0.7197], ["O", 0.4944, 0.4653, 0.6663], ["O", 0.3993, 0.1729, 0.9603], ["O", 0.8426, 0.6452, 0.7756], ["Si", 0.3575, 0.3263, 0.6814], ["O", 0.2194, 0.7771, 0.8504], ["O", 0.9606, 0.5662, 0.8583], ["O", 0.9594, 0.9078, 0.7315], ["Hf", 0.0911, 0.7563, 0.8852], ["O", 0.8546, 0.1177, 0.7892], ["O", 0.7552, 0.9621, 0.7201], ["O", 0.8306, 0.2939, 0.8902], ["O", 0.3458, 0.1793, 0.6674], ["O", 0.4776, 0.9628, 0.9559], ["Si", 0.3298, 0.2871, 0.88], ["O", 0.2677, 0.0515, 0.7248], ["Hf", 0.3596, 0.5837, 0.8143], ["Si", 0.651, 0.802, 0.8734], ["Hf", 0.4838, 0.8055, 0.937], ["Hf", 0.6736, 0.6591, 0.7685], ["O", 0.1521, 0.3348, 0.9597], ["O", 0.0634, 0.5718, 0.908], ["O", 0.6833, 0.4599, 0.9049], ["O", 0.6969, 0.0905, 0.8335], ["Hf", 0.1268, 0.9139, 0.7555], ["Si", 0.0925, 0.3713, 0.7431], ["O", 0.4978, 0.0258, 0.6637], ["O", 0.8268, 0.6617, 0.9615], ["O", 0.5222, 0.6559, 0.8585], ["O", 0.6624, 0.8178, 0.9554], ["Hf", 0.4974, 0.2406, 0.8149], ["O", 0.6286, 0.2236, 0.785], ["O", 0.793, 0.1666, 0.6726], ["O", 0.0806, 0.5037, 0.7284], ["O", 0.5327, 0.4554, 0.7711], ["O", 0.4297, 0.9263, 0.715], ["O", 0.3064, 0.8341, 0.9052], ["O", 0.3055, 0.915, 0.767], ["O", 0.7844, 0.8733, 0.7776], ["Hf", 0.1752, 0.5112, 0.936], ["O", 0.025, 0.0425, 0.8234], ["O", 0.9306, 0.4966, 0.8013], ["O", 0.4859, 0.4779, 0.9598], ["O", 0.408, 0.0512, 0.8275], ["O", 0.219, 0.3263, 0.6711], ["Hf", 0.8323, 0.3217, 0.7068], ["O", 0.3276, 0.6623, 0.9636], ["Hf", 0.3595, 0.7348, 0.8722], ["Hf", 0.3041, 0.8469, 0.8088], ["Hf", 0.9094, 0.0468, 0.752], ["O", 0.7038, 0.7253, 0.8973], ["O", 0.5095, 0.1238, 0.9007], ["Hf", 0.0881, 0.2316, 0.81], ["O", 0.8474, 0.1654, 0.9574], ["O", 0.4487, 0.3279, 0.8526], ["O", 0.5485, 0.6964, 0.7958], ["O", 0.9671, 0.2351, 0.7252], ["O", 0.1721, 0.829, 0.6702], ["O", 0.9792, 0.8067, 0.8544], ["O", 0.9674, 0.9685, 0.6687], ["Hf", 0.6594, 0.4983, 0.697], ["Hf", 0.3231, 0.0134, 0.9257], ["O", 0.0839, 0.3437, 0.9064], ["Hf", 0.3438, 0.3152, 0.758], ["Hf", 0.3296, 0.0001, 0.6888], ["O", 0.7676, 0.8973, 0.8496], ["O", 0.1156, 0.1353, 0.7672], ["O", 0.6882, 0.3738, 0.9576]]}, "structure_after_r2scan": {"lattice_angstrom": [[9.567, 5.524, 0.0], [-9.567, 5.524, 0.0], [0.0, 0.0, 44.617]], "sites_fractional": [["Ga", 0.9961, 0.4982, 0.6293], ["Ga", 0.162, 0.8295, 0.6275], ["Ga", 0.9958, 0.9984, 0.629], ["Ga", 0.1706, 0.3318, 0.631], ["Ga", 0.3297, 0.6647, 0.6301], ["Ga", 0.3327, 0.167, 0.625], ["Ga", 0.4997, 0.5003, 0.6251], ["Ga", 0.6631, 0.8347, 0.6282], ["Ga", 0.4999, 0.0024, 0.6235], ["Ga", 0.6667, 0.3327, 0.6308], ["Ga", 0.8288, 0.666, 0.6291], ["Ga", 0.8279, 0.1651, 0.6316], ["N", 0.1631, 0.664, 0.6144], ["N", 0.3271, 0.9972, 0.6131], ["N", 0.1632, 0.1644, 0.6142], ["N", 0.331, 0.5, 0.6144], ["N", 0.4949, 0.8301, 0.6139], ["N", 0.5023, 0.3324, 0.6132], ["N", 0.6652, 0.6692, 0.6138], ["N", 0.8303, 0.0025, 0.6146], ["N", 0.6695, 0.1718, 0.6135], ["N", 0.831, 0.5005, 0.615], ["N", 0.9965, 0.8304, 0.6146], ["N", 0.0006, 0.3307, 0.6173], ["Ga", 0.1662, 0.666, 0.5708], ["Ga", 0.3317, 0.9993, 0.5696], ["Ga", 0.1653, 0.1665, 0.5706], ["Ga", 0.3321, 0.5001, 0.5708], ["Ga", 0.4991, 0.8315, 0.5703], ["Ga", 0.5017, 0.3332, 0.57], ["Ga", 0.6672, 0.6677, 0.5703], ["Ga", 0.8329, 0.0012, 0.5711], ["Ga", 0.669, 0.1692, 0.5704], ["Ga", 0.8329, 0.5001, 0.5712], ["Ga", 0.9992, 0.8328, 0.5708], ["Ga", 0.0, 0.3323, 0.5721], ["N", 0.0, 0.5, 0.5563], ["N", 0.1667, 0.8333, 0.5563], ["N", 0.0, 0.0, 0.5563], ["N", 0.1667, 0.3333, 0.5563], ["N", 0.3333, 0.6667, 0.5563], ["N", 0.3333, 0.1667, 0.5563], ["N", 0.5, 0.5, 0.5563], ["N", 0.6667, 0.8333, 0.5563], ["N", 0.5, 0.0, 0.5563], ["N", 0.6667, 0.3333, 0.5563], ["N", 0.8333, 0.6667, 0.5563], ["N", 0.8333, 0.1667, 0.5563], ["Ga", 0.0, 0.5, 0.5124], ["Ga", 0.1667, 0.8333, 0.5124], ["Ga", 0.0, 0.0, 0.5124], ["Ga", 0.1667, 0.3333, 0.5124], ["Ga", 0.3333, 0.6667, 0.5124], ["Ga", 0.3333, 0.1667, 0.5124], ["Ga", 0.5, 0.5, 0.5124], ["Ga", 0.6667, 0.8333, 0.5124], ["Ga", 0.5, 0.0, 0.5124], ["Ga", 0.6667, 0.3333, 0.5124], ["Ga", 0.8333, 0.6667, 0.5124], ["Ga", 0.8333, 0.1667, 0.5124], ["N", 0.1667, 0.6667, 0.4981], ["N", 0.3333, 1.0, 0.4981], ["N", 0.1667, 0.1667, 0.4981], ["N", 0.3333, 0.5, 0.4981], ["N", 0.5, 0.8333, 0.4981], ["N", 0.5, 0.3333, 0.4981], ["N", 0.6667, 0.6667, 0.4981], ["N", 0.8333, 1.0, 0.4981], ["N", 0.6667, 0.1667, 0.4981], ["N", 0.8333, 0.5, 0.4981], ["N", 0.0, 0.8333, 0.4981], ["N", 1.0, 0.3333, 0.4981], ["Ga", 0.1667, 0.6667, 0.4542], ["Ga", 0.3333, 1.0, 0.4542], ["Ga", 0.1667, 0.1667, 0.4542], ["Ga", 0.3333, 0.5, 0.4542], ["Ga", 0.5, 0.8333, 0.4542], ["Ga", 0.5, 0.3333, 0.4542], ["Ga", 0.6667, 0.6667, 0.4542], ["Ga", 0.8333, 1.0, 0.4542], ["Ga", 0.6667, 0.1667, 0.4542], ["Ga", 0.8333, 0.5, 0.4542], ["Ga", 0.0, 0.8333, 0.4542], ["Ga", 1.0, 0.3333, 0.4542], ["N", 0.0, 0.5, 0.4399], ["N", 0.1667, 0.8333, 0.4399], ["N", 0.0, 0.0, 0.4399], ["N", 0.1667, 0.3333, 0.4399], ["N", 0.3333, 0.6667, 0.4399], ["N", 0.3333, 0.1667, 0.4399], ["N", 0.5, 0.5, 0.4399], ["N", 0.6667, 0.8333, 0.4399], ["N", 0.5, 0.0, 0.4399], ["N", 0.6667, 0.3333, 0.4399], ["N", 0.8333, 0.6667, 0.4399], ["N", 0.8333, 0.1667, 0.4399], ["Ga", 0.0, 0.5, 0.396], ["Ga", 0.1667, 0.8333, 0.396], ["Ga", 0.0, 0.0, 0.396], ["Ga", 0.1667, 0.3333, 0.396], ["Ga", 0.3333, 0.6667, 0.396], ["Ga", 0.3333, 0.1667, 0.396], ["Ga", 0.5, 0.5, 0.396], ["Ga", 0.6667, 0.8333, 0.396], ["Ga", 0.5, 0.0, 0.396], ["Ga", 0.6667, 0.3333, 0.396], ["Ga", 0.8333, 0.6667, 0.396], ["Ga", 0.8333, 0.1667, 0.396], ["N", 0.1667, 0.6667, 0.3817], ["N", 0.3333, 1.0, 0.3817], ["N", 0.1667, 0.1667, 0.3817], ["N", 0.3333, 0.5, 0.3817], ["N", 0.5, 0.8333, 0.3817], ["N", 0.5, 0.3333, 0.3817], ["N", 0.6667, 0.6667, 0.3817], ["N", 0.8333, 1.0, 0.3817], ["N", 0.6667, 0.1667, 0.3817], ["N", 0.8333, 0.5, 0.3817], ["N", 0.0, 0.8333, 0.3817], ["N", 1.0, 0.3333, 0.3817], ["H", 0.3333, 1.0, 0.3588], ["H", 0.1667, 0.1667, 0.3588], ["H", 0.3333, 0.5, 0.3588], ["H", 0.5, 0.8333, 0.3588], ["H", 0.6667, 0.6667, 0.3588], ["H", 0.6667, 0.1667, 0.3588], ["H", 0.8333, 0.5, 0.3588], ["H", 0.0, 0.8333, 0.3588], ["H", 1.0, 0.3333, 0.3588], ["Ga", 0.003, 0.5019, 0.0029], ["Ga", 0.1722, 0.8399, 0.9969], ["Ga", 0.0016, 0.9982, 0.9992], ["Ga", 0.1694, 0.3337, 0.0004], ["Ga", 0.3336, 0.6675, 0.0044], ["Ga", 0.3427, 0.1666, 0.9994], ["Ga", 0.5004, 0.5, 0.0012], ["Ga", 0.6679, 0.8322, 0.9991], ["Ga", 0.4985, 0.9975, 0.9989], ["Ga", 0.6716, 0.3374, 0.0001], ["Ga", 0.8333, 0.6664, 0.003], ["Ga", 0.8363, 0.1673, 0.998], ["N", 0.1678, 0.6725, 0.0151], ["N", 0.3374, 0.0007, 0.0149], ["N", 0.1714, 0.1658, 0.0126], ["N", 0.333, 0.4983, 0.0156], ["N", 0.5051, 0.8352, 0.0146], ["N", 0.5045, 0.3345, 0.0152], ["N", 0.6664, 0.6682, 0.015], ["N", 0.834, 0.9994, 0.0135], ["N", 0.6685, 0.1665, 0.0123], ["N", 0.8358, 0.501, 0.0158], ["N", 0.0033, 0.8346, 0.0141], ["N", 0.0013, 0.3321, 0.0147], ["Ga", 0.1664, 0.6687, 0.0585], ["Ga", 0.3337, 0.9997, 0.0579], ["Ga", 0.1677, 0.1663, 0.0574], ["Ga", 0.3331, 0.499, 0.0588], ["Ga", 0.5019, 0.8348, 0.0583], ["Ga", 0.5005, 0.3331, 0.0582], ["Ga", 0.6662, 0.6672, 0.0585], ["Ga", 0.8333, 0.9999, 0.0575], ["Ga", 0.6668, 0.1664, 0.0571], ["Ga", 0.8331, 0.4997, 0.059], ["Ga", 0.0018, 0.8343, 0.0578], ["Ga", 0.9998, 0.3325, 0.0582], ["N", 0.0, 0.5, 0.0726], ["N", 0.1667, 0.8333, 0.0726], ["N", 0.0, 0.0, 0.0726], ["N", 0.1667, 0.3333, 0.0726], ["N", 0.3333, 0.6667, 0.0726], ["N", 0.3333, 0.1667, 0.0726], ["N", 0.5, 0.5, 0.0726], ["N", 0.6667, 0.8333, 0.0726], ["N", 0.5, 0.0, 0.0726], ["N", 0.6667, 0.3333, 0.0726], ["N", 0.8333, 0.6667, 0.0726], ["N", 0.8333, 0.1667, 0.0726], ["Ga", 0.0, 0.5, 0.1164], ["Ga", 0.1667, 0.8333, 0.1164], ["Ga", 0.0, 0.0, 0.1164], ["Ga", 0.1667, 0.3333, 0.1164], ["Ga", 0.3333, 0.6667, 0.1164], ["Ga", 0.3333, 0.1667, 0.1164], ["Ga", 0.5, 0.5, 0.1164], ["Ga", 0.6667, 0.8333, 0.1164], ["Ga", 0.5, 0.0, 0.1164], ["Ga", 0.6667, 0.3333, 0.1164], ["Ga", 0.8333, 0.6667, 0.1164], ["Ga", 0.8333, 0.1667, 0.1164], ["N", 0.1667, 0.6667, 0.1308], ["N", 0.3333, 1.0, 0.1308], ["N", 0.1667, 0.1667, 0.1308], ["N", 0.3333, 0.5, 0.1308], ["N", 0.5, 0.8333, 0.1308], ["N", 0.5, 0.3333, 0.1308], ["N", 0.6667, 0.6667, 0.1308], ["N", 0.8333, 1.0, 0.1308], ["N", 0.6667, 0.1667, 0.1308], ["N", 0.8333, 0.5, 0.1308], ["N", 0.0, 0.8333, 0.1308], ["N", 1.0, 0.3333, 0.1308], ["Ga", 0.1667, 0.6667, 0.1746], ["Ga", 0.3333, 1.0, 0.1746], ["Ga", 0.1667, 0.1667, 0.1746], ["Ga", 0.3333, 0.5, 0.1746], ["Ga", 0.5, 0.8333, 0.1746], ["Ga", 0.5, 0.3333, 0.1746], ["Ga", 0.6667, 0.6667, 0.1746], ["Ga", 0.8333, 1.0, 0.1746], ["Ga", 0.6667, 0.1667, 0.1746], ["Ga", 0.8333, 0.5, 0.1746], ["Ga", 0.0, 0.8333, 0.1746], ["Ga", 1.0, 0.3333, 0.1746], ["N", 0.0, 0.5, 0.189], ["N", 0.1667, 0.8333, 0.189], ["N", 0.0, 0.0, 0.189], ["N", 0.1667, 0.3333, 0.189], ["N", 0.3333, 0.6667, 0.189], ["N", 0.3333, 0.1667, 0.189], ["N", 0.5, 0.5, 0.189], ["N", 0.6667, 0.8333, 0.189], ["N", 0.5, 0.0, 0.189], ["N", 0.6667, 0.3333, 0.189], ["N", 0.8333, 0.6667, 0.189], ["N", 0.8333, 0.1667, 0.189], ["Ga", 0.0, 0.5, 0.2328], ["Ga", 0.1667, 0.8333, 0.2328], ["Ga", 0.0, 0.0, 0.2328], ["Ga", 0.1667, 0.3333, 0.2328], ["Ga", 0.3333, 0.6667, 0.2328], ["Ga", 0.3333, 0.1667, 0.2328], ["Ga", 0.5, 0.5, 0.2328], ["Ga", 0.6667, 0.8333, 0.2328], ["Ga", 0.5, 0.0, 0.2328], ["Ga", 0.6667, 0.3333, 0.2328], ["Ga", 0.8333, 0.6667, 0.2328], ["Ga", 0.8333, 0.1667, 0.2328], ["N", 0.1667, 0.6667, 0.2472], ["N", 0.3333, 1.0, 0.2472], ["N", 0.1667, 0.1667, 0.2472], ["N", 0.3333, 0.5, 0.2472], ["N", 0.5, 0.8333, 0.2472], ["N", 0.5, 0.3333, 0.2472], ["N", 0.6667, 0.6667, 0.2472], ["N", 0.8333, 1.0, 0.2472], ["N", 0.6667, 0.1667, 0.2472], ["N", 0.8333, 0.5, 0.2472], ["N", 0.0, 0.8333, 0.2472], ["N", 1.0, 0.3333, 0.2472], ["H", 0.3333, 1.0, 0.27], ["H", 0.1667, 0.1667, 0.27], ["H", 0.3333, 0.5, 0.27], ["H", 0.5, 0.8333, 0.27], ["H", 0.6667, 0.6667, 0.27], ["H", 0.6667, 0.1667, 0.27], ["H", 0.8333, 0.5, 0.27], ["H", 0.0, 0.8333, 0.27], ["H", 1.0, 0.3333, 0.27], ["O", 0.3444, 0.6152, 0.9106], ["O", 0.4454, 0.4379, 0.9009], ["O", 0.688, 0.3582, 0.6722], ["Hf", 0.9409, 0.5467, 0.7571], ["Hf", 0.6351, 0.1645, 0.8682], ["Hf", 0.867, 0.5369, 0.9345], ["O", 0.7218, 0.6003, 0.8311], ["O", 0.2905, 0.3883, 0.7984], ["Hf", 0.1513, 0.651, 0.6939], ["O", 0.9919, 0.5044, 0.6709], ["O", 0.6822, 0.6654, 0.7233], ["O", 0.5927, 0.9946, 0.775], ["Hf", 0.921, 0.6644, 0.8223], ["Hf", 0.6719, 0.9272, 0.8076], ["O", 0.2341, 0.5399, 0.8523], ["O", 0.4642, 0.8228, 0.8317], ["O", 0.7908, 0.6658, 0.6703], ["Hf", 0.8211, 0.2759, 0.7981], ["O", 0.9075, 0.9946, 0.9038], ["O", 0.1734, 0.2065, 0.8897], ["O", 0.9362, 0.7268, 0.9142], ["O", 0.4026, 0.2033, 0.9032], ["O", 0.6601, 0.8498, 0.6694], ["O", 0.6315, 0.1593, 0.7182], ["Hf", 0.6138, 0.5051, 0.8683], ["O", 0.2415, 0.4033, 0.7342], ["O", 0.1947, 0.885, 0.9576], ["Hf", 0.001, 0.1722, 0.9326], ["Hf", 0.6166, 0.9853, 0.6946], ["Hf", 0.8241, 0.8446, 0.6952], ["O", 0.4377, 0.3481, 0.7135], ["O", 0.0936, 0.7338, 0.7329], ["O", 0.8257, 0.3322, 0.7533], ["O", 0.1741, 0.9646, 0.8959], ["O", 0.0078, 0.511, 0.9616], ["O", 0.5686, 0.8449, 0.8917], ["Hf", 0.5237, 0.3608, 0.9363], ["Hf", 0.5074, 0.0941, 0.7575], ["Hf", 0.0077, 0.4219, 0.8694], ["O", 0.3009, 0.656, 0.6707], ["O", 0.1001, 0.8158, 0.7978], ["O", 0.978, 0.9919, 0.9576], ["Hf", 0.8326, 0.8187, 0.9327], ["O", 0.6252, 0.3285, 0.8509], ["Hf", 0.0431, 0.0068, 0.871], ["O", 0.0559, 0.3747, 0.776], ["O", 0.2643, 0.6654, 0.7936], ["O", 0.3751, 0.1784, 0.7771], ["O", 0.9797, 0.3099, 0.8322], ["O", 0.8111, 0.4957, 0.7198], ["O", 0.4948, 0.4666, 0.666], ["O", 0.3953, 0.1766, 0.9593], ["O", 0.8553, 0.6571, 0.7743], ["Si", 0.3587, 0.3268, 0.6811], ["O", 0.2268, 0.7807, 0.8522], ["O", 0.9626, 0.5732, 0.8573], ["O", 0.9673, 0.91, 0.7311], ["Hf", 0.0948, 0.7569, 0.8861], ["O", 0.8714, 0.1199, 0.7902], ["O", 0.7546, 0.9579, 0.7201], ["O", 0.8188, 0.2881, 0.8844], ["O", 0.3493, 0.1801, 0.6676], ["O", 0.4774, 0.9591, 0.9579], ["Si", 0.3388, 0.2875, 0.8852], ["O", 0.2766, 0.0526, 0.7256], ["Hf", 0.3653, 0.5898, 0.8137], ["Si", 0.6474, 0.7831, 0.8706], ["Hf", 0.4776, 0.8031, 0.9356], ["Hf", 0.6793, 0.6635, 0.7688], ["O", 0.1566, 0.3351, 0.9585], ["O", 0.0522, 0.5698, 0.908], ["O", 0.6974, 0.4661, 0.9062], ["O", 0.6985, 0.1091, 0.8308], ["Hf", 0.1351, 0.9076, 0.7551], ["Si", 0.0859, 0.3686, 0.7409], ["O", 0.5002, 0.0233, 0.6636], ["O", 0.8242, 0.6655, 0.9617], ["O", 0.5163, 0.6397, 0.8554], ["O", 0.6574, 0.8159, 0.9553], ["Hf", 0.4699, 0.24, 0.8177], ["O", 0.6214, 0.2437, 0.7904], ["O", 0.7908, 0.1634, 0.6728], ["O", 0.0596, 0.4893, 0.7249], ["O", 0.5323, 0.4631, 0.7703], ["O", 0.4219, 0.9098, 0.7139], ["O", 0.3016, 0.8141, 0.908], ["O", 0.3238, 0.93, 0.7692], ["O", 0.7943, 0.8759, 0.7792], ["Hf", 0.171, 0.5117, 0.9358], ["O", 0.0968, 0.1055, 0.8329], ["O", 0.9114, 0.4893, 0.8012], ["O", 0.4924, 0.484, 0.961], ["O", 0.4107, 0.0564, 0.8314], ["O", 0.2193, 0.3249, 0.6708], ["Hf", 0.8249, 0.3185, 0.7054], ["O", 0.3283, 0.6606, 0.9635], ["Hf", 0.3608, 0.7262, 0.8723], ["Hf", 0.3043, 0.8504, 0.8106], ["Hf", 0.9104, 0.0416, 0.7513], ["O", 0.7109, 0.7134, 0.8934], ["O", 0.5223, 0.0605, 0.9024], ["Hf", 0.085, 0.2393, 0.8066], ["O", 0.8569, 0.1674, 0.957], ["O", 0.399, 0.3309, 0.8507], ["O", 0.5489, 0.7085, 0.7927], ["O", 0.9598, 0.2274, 0.725], ["O", 0.1758, 0.8301, 0.6705], ["O", 0.9923, 0.8189, 0.8546], ["O", 0.9714, 0.9708, 0.6687], ["Hf", 0.6592, 0.5016, 0.697], ["Hf", 0.342, 0.0094, 0.9267], ["O", 0.0622, 0.3479, 0.907], ["Hf", 0.3424, 0.323, 0.7573], ["Hf", 0.3362, 0.0001, 0.6895], ["O", 0.7545, 0.8919, 0.8468], ["O", 0.1139, 0.1464, 0.7671], ["O", 0.6971, 0.3772, 0.959]]}, "definitions": "The barrier for holes is the channel's valence edge less the insulator's, and that for electrons is the insulator's conduction edge less the channel's. By our own rule, the glass's valence edge passes over one filled level for every 20 anions, which in oxides usually puts it 0.2 to 0.7 eV under the highest, and with nitrogen can put it further. Its conduction edge passes over up to as many empty levels that are spread over fewer than ten atoms.", "run_times": ["r²SCAN and HSE06 on the channel's crystal (4 atoms): 11 s on 16 vCPUs (Intel Xeon).", "melt, quench and vibrations of the glass with PET-MAD, 6 runs (99 atoms): 1,576 to 2,757 s each on 4 vCPUs (AMD EPYC).", "r²SCAN relaxation of the glass in the DFT code, 6 runs (99 atoms): 158 to 299 s each on 16 vCPUs (AMD EPYC, Intel Xeon).", "levels of the glass in the DFT code, once with HSE06 and twice with dielectric-dependent PBE0, 6 runs (99 atoms): 419 to 753 s each on 16 vCPUs (AMD EPYC, Intel Xeon).", "melt and quench of the insulator on the channel with PET-MAD, 10 runs (285 atoms): 712 to 1,735 s each on 16 vCPUs (AMD EPYC, Intel Xeon).", "r²SCAN relaxation of the stack in the DFT code, 10 runs (375 atoms): 466 to 1,391 s each on 16 vCPUs (AMD EPYC, Intel Xeon)."]}